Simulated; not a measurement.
{"formula": "Sc4C2ON", "space_group": "I-4m2", "property": "orbital make-up of the electronic states", "method": {"name": "r²SCAN, with Löwdin's projections of the states", "program": "our DFT code", "known_error": "In our tests on 61 crystals, our DFT code and VASP agreed within 0.05 eV on a centre and 1 point on a share nine times in ten, but another choice of orbitals often changes a share by 10 to 60% of itself, and typically moves a centre by 0.1 eV, or by 0.3 for an early metal's d and 0.7 for a metal's p."}, "notes": ["Our DFT code projects the states on free atoms' orbitals, made orthogonal by Löwdin's method, and our own script averages over energy, so counts and shares are approximate.", "A shell's centre is the mean energy of the middle 80% of its filled states, over all its element's atoms, and its marks are the means around their 10% and 90% points. Its count includes its share of the bonds, so a formally empty shell has one too.", "What a shell has below the lowest energy that is counted, as in the 2s bands of N, O and F, is left out, so its count can be short.", "Energies are from the Fermi level, and states are counted down to −12 eV. A shell may have gaps between its marks, so its centre is a mean and needn't be a level. Weight in a distant band can pull a mark far out, and the centre too.", "Densities of states are of both spins, and are converged to about 5%, except beside narrow peaks and in dips. Those at the Fermi level are averaged over about 0.1 eV, so beside a steep edge they take in its tail.", "The rest of the states lies in shells that aren't named, such as most elements' outer s, or in no orbital, as between the atoms. Most metals' empty p shells aren't projected on, so their neighbours' counts and shares take in part of that weight.", "The d shell of Sc is wide enough to take in part of the neighbours' states, so its weight in the filled states and at the Fermi level can be too high."], "values": {"filled_shells": {"Sc 3d": {"electrons_per_atom": 1.6, "centre_eV": -2.29, "lower_mark_eV": -7.0, "upper_mark_eV": -0.5}, "C 2p": {"electrons_per_atom": 3.4, "centre_eV": -1.29, "lower_mark_eV": -2.8, "upper_mark_eV": -0.3}, "O 2p": {"electrons_per_atom": 5.0, "centre_eV": -4.75, "lower_mark_eV": -5.2, "upper_mark_eV": -3.6}, "N 2p": {"electrons_per_atom": 4.2, "centre_eV": -2.53, "lower_mark_eV": -3.4, "upper_mark_eV": -1.3}}, "states_at_the_fermi_level_per_eV_per_atom": 0.36, "mean_states_per_eV_per_atom_in_ranges_from_the_fermi_level": {"−1.5 to 0 eV": 0.62, "−0.3 to 0 eV": 0.49, "0 to 0.3 eV": 0.26, "0 to 1.5 eV": 0.12}, "shares_at_the_fermi_level_percent": {"C 2p": 57, "Sc 3d": 31, "N 2p": 7, "O 2p": 2, "the rest": 3}, "states_at_the_fermi_level_per_eV_per_atom_of_its_element": {"Sc 3d": 0.22, "C 2p": 0.83, "O 2p": 0.051, "N 2p": 0.19}}, "structure": {"cell": {"a": 4.566, "c": 9.166}, "sites": [["Sc", "4e", 0, 0, 0.2504], ["Sc", "4f", 0, 0.5, 0.5052], ["C", "2a", 0, 0, 0], ["C", "2c", 0, 0.5, 0.25], ["O", "2b", 0, 0, 0.5], ["N", "2d", 0, 0.5, 0.75]], "relaxed_in": "r²SCAN", "starting_structure": "a calculated one from the Alexandria database"}, "ground_state": {"method": "r²SCAN", "program": "our DFT code", "energy_above_hull_meV_per_atom": 89, "magnetic_order": "none"}, "notes_on_the_results": {"notes": ["Within 1.5 eV of the Fermi level the density of states, per eV and atom and averaged over about 0.1 eV, is highest (0.81) at −1.15 eV. Within 1.5 eV of the Fermi level it is lowest (0.038) at +0.75 eV."]}, "run_times": {"this_property": ["Our DFT code, r²SCAN single point with density of states (8 atoms, 9×9×9 k-mesh, 16×16×16 k-mesh for the density of states): 16 s on 16 vCPUs (AMD EPYC)."]}}